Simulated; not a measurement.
{"material": "amorphous SiO₂/largely crystalline HfO₂ with an oxide layer of 50% B and 50% Lu", "family": "dipole layers between amorphous silica and largely crystalline hafnia", "design": {"dopant": "B", "codopant": "Lu", "share": 50}, "added_cations_1e14_per_cm2": {"B": 3.63, "Lu": 3.63}, "method": "Learned potentials made this structure. NEP89 quenched the two films, and PET-MAD relaxed them, and then, with every mass set to 25 u, melted the middle of the stack at 5000 K, held it at 3200 K for 4.5 ps, cooled it to 1400 K in 9 ps and then to 100 K, and relaxed it. r²SCAN at 500 eV (PAW, Γ point, dipole correction) then relaxed it for up to 12 steps, towards 0.12 eV/Å. Atoms tagged 0 stayed where the potentials put them, and those tagged 2 moved as one body. The undoped stacks' and crystalline oxides' values were calculated beforehand in the DFT code, with the same PAW files. A threshold shift is the vacuum step of a blank, which is the same stack with a layer of HfO₂, less this stack's.", "check_against_measurements": "This method missed its check: for six elements, differences between mean shifts were 0.32 V off, where 0.25 was allowed and predicting no change gives 0.44. That supports a large change's direction, and not its size. The other quantities are unchecked. No measured shift was compared for B. No measured shift was compared for Lu.", "limits": "There is no silicon channel, gate metal or fixed charge, and the layer was put at the interface by hand. The potentials have no explicit long-range electrostatics. PET-MAD's energies favour large dipoles more than r²SCAN's do, so it probably exaggerates differences between layers. The slab's free faces can set its gap. The melt's height is fixed by an assumed volume for each oxide, which the added thickness mostly repeats.", "note": "This is one small glass. Its step scatters from glass to glass by 0.6 to 1.2 V, depending on the layer, so only the mean of many is a prediction. A state's shares are as the DFT code divides it among the atoms, and another division would give other shares.", "zero_of_the_shifts": "The blank only adds HfO₂ to HfO₂, which should shift nothing, yet its vacuum step lies 0.26 ± 0.05 V from that of the stack with no layer, for an unknown cause. So the zero of these shifts is unsure by about that much, and those from the blank were mostly more negative than the measured ones. This layer's mean shift is negative from the blank and positive from the stack with no layer, so the calculation doesn't show which way it moves a threshold.", "threshold_shift_of_all_cells_V": {"mean": -0.141, "standard_error": 0.079, "cells": 125, "mean_from_the_stack_with_no_layer": 0.133}, "r2SCAN": {"vacuum_step_hafnia_less_silica_eV": -2.953, "slab_gap_eV": 3.035, "highest_filled_state_shares": {"O": 0.89, "Si": 0.04, "Hf": 0.0, "B": 0.0, "Lu": 0.06}, "lowest_empty_state_shares": {"O": 0.4, "Si": 0.0, "Hf": 0.59, "B": 0.0, "Lu": 0.0}, "threshold_shift_V": 2.185, "largest_force_left_eV_per_angstrom": 0.2, "dopants": {"B": {"effective_coordination_number": 2.9, "oxygen_bond_angstrom": 1.368, "share_of_its_oxygens_on_Si": 0.45, "share_of_its_oxygens_on_Hf": 0.36}, "Lu": {"effective_coordination_number": 4.6, "oxygen_bond_angstrom": 2.155, "share_of_its_oxygens_on_Si": 0.67, "share_of_its_oxygens_on_Hf": 0.33}}, "Si_O_Si_bridges": 40, "oxygens_on_one_Si": 17, "O_O_bonds": 0}, "structure_from_the_learned_potentials": {"cell_angstrom": [10.5, 10.5, 29.0], "elements": "O Si Si O O Si Si O O Si O O O O O O Si Si O O O O O Si O O O O O Si O O Si Si Si O O O O O Si O Si O O Si O Si O O O O O O Si Si Si O Si O Si O O O O O Si Si Si O O O O O Hf O O O O O Hf O Hf O Hf O O O O Hf O O O O O Hf O Hf Hf O Hf O O Hf Hf O O O O Hf O O Hf O O Hf Hf O Hf Hf O Hf Hf O O O Hf O O O O Hf O Hf O O Hf Hf O O O O O O B B O B O Lu O Lu O B Lu O O O O O O O Lu O", "tags": "10001001011011011111001100001111101001110010110010011001110010110010011122221221212122121122222112222121121211221221121211111121211221122211111111111111111111111111", "positions_angstrom": [[0.931, 3.657, 10.85], [0.858, 0.258, 6.628], [0.683, 7.931, 6.28], [0.767, 7.976, 7.91], [7.732, 2.199, 12.934], [5.648, 7.048, 6.534], [1.409, 3.101, 6.693], [1.426, 6.223, 10.202], [6.904, 7.275, 5.482], [3.837, 1.302, 11.657], [10.08, 9.403, 10.004], [8.52, 2.298, 8.155], [5.201, 2.178, 11.855], [6.667, 10.46, 11.99], [2.857, 6.079, 7.999], [3.107, 1.428, 13.103], [8.327, 9.219, 14.157], [6.735, 1.566, 11.88], [2.127, 2.863, 15.275], [0.561, 7.948, 11.974], [10.346, 3.455, 6.434], [1.143, 9.414, 5.746], [1.173, 7.871, 15.227], [9.692, 8.674, 11.42], [4.306, 6.373, 5.878], [8.108, 4.556, 6.934], [7.948, 8.412, 7.566], [8.141, 2.042, 5.682], [6.749, 9.317, 14.373], [7.919, 2.813, 9.542], [6.946, 5.519, 11.548], [2.054, 8.756, 10.094], [2.088, 7.447, 11.125], [8.178, 8.204, 5.946], [5.69, 9.504, 11.123], [1.36, 10.481, 8.15], [1.685, 6.778, 5.752], [2.794, 1.819, 10.509], [6.266, 9.405, 9.563], [9.16, 9.442, 12.758], [8.206, 0.493, 6.236], [6.148, 6.028, 7.682], [7.863, 7.156, 16.186], [6.993, 0.261, 7.33], [10.401, 1.95, 16.349], [2.027, 1.497, 14.297], [1.627, 2.932, 8.28], [8.802, 3.104, 6.759], [8.563, 7.568, 11.208], [5.395, 8.51, 7.264], [6.852, 3.969, 9.185], [9.716, 5.251, 11.595], [3.745, 6.778, 10.459], [9.749, 0.4, 6.75], [2.838, 5.842, 6.405], [2.097, 3.098, 9.845], [8.314, 6.001, 10.921], [5.604, 8.127, 11.872], [6.639, 9.308, 7.999], [1.596, 1.596, 6.06], [0.909, 3.238, 16.276], [2.412, 4.269, 6.12], [4.25, 10.314, 11.172], [7.226, 1.656, 10.331], [9.667, 7.594, 5.756], [8.064, 9.692, 5.241], [2.857, 5.783, 9.552], [0.899, 9.18, 9.001], [7.376, 5.182, 8.251], [8.399, 5.93, 9.267], [9.184, 3.343, 10.371], [3.25, 4.246, 9.83], [4.623, 6.607, 21.948], [4.293, 8.356, 23.759], [3.145, 10.106, 23.333], [7.102, 4.857, 23.712], [8.632, 5.074, 19.712], [9.546, 8.359, 23.756], [7.145, 10.11, 21.753], [8.561, 1.354, 19.947], [0.481, 1.357, 22.226], [0.722, 1.403, 19.921], [5.738, 4.856, 22.234], [5.111, 5.464, 14.207], [3.148, 3.106, 23.33], [1.85, 4.862, 23.709], [0.1, 4.621, 16.013], [7.151, 6.601, 21.751], [6.186, 6.402, 18.244], [7.566, 6.781, 19.67], [4.621, 3.107, 21.94], [4.619, 10.109, 21.948], [9.872, 6.61, 21.943], [1.848, 1.357, 23.699], [9.545, 4.862, 23.759], [7.423, 10.137, 19.618], [7.228, 2.315, 15.875], [8.401, 6.607, 23.336], [5.736, 1.359, 22.238], [9.543, 1.352, 23.754], [8.399, 3.108, 23.341], [0.547, 1.481, 13.729], [1.895, 3.111, 21.746], [2.237, 3.17, 19.61], [1.834, 10.039, 19.688], [7.151, 3.107, 21.755], [5.723, 4.275, 16.252], [9.871, 3.111, 21.951], [0.877, 10.012, 17.869], [9.874, 1.274, 18.233], [9.865, 10.107, 21.938], [7.104, 8.356, 23.705], [10.093, 5.077, 18.14], [1.895, 10.104, 21.746], [1.9, 6.606, 21.746], [7.63, 3.181, 19.705], [4.84, 4.862, 18.478], [4.29, 1.361, 23.759], [5.076, 8.135, 18.121], [3.147, 6.606, 23.334], [3.77, 3.149, 18.193], [4.815, 1.428, 18.464], [2.194, 6.657, 19.626], [8.822, 7.82, 14.976], [0.801, 4.926, 19.945], [0.902, 8.297, 20.2], [0.486, 4.861, 22.232], [8.793, 10.48, 15.095], [1.852, 8.359, 23.703], [6.345, 2.967, 18.01], [3.336, 4.904, 19.922], [8.399, 10.106, 23.335], [7.102, 1.361, 23.714], [1.716, 8.388, 16.936], [5.916, 8.271, 20.03], [4.292, 4.852, 23.754], [0.485, 8.36, 22.228], [5.734, 8.358, 22.234], [9.133, 3.196, 18.26], [6.007, 1.47, 20.097], [6.035, 4.649, 20.103], [8.506, 8.479, 19.714], [2.504, 0.24, 15.315], [3.705, 6.518, 17.989], [6.516, 3.176, 16.585], [5.946, 5.264, 15.182], [3.204, 1.127, 19.563], [3.62, 10.435, 16.042], [2.586, 6.877, 12.624], [6.831, 10.467, 16.149], [1.229, 3.461, 17.887], [0.791, 6.664, 13.669], [7.107, 5.963, 15.413], [10.141, 4.093, 10.937], [5.081, 6.242, 12.204], [8.747, 6.513, 17.442], [3.164, 8.617, 19.098], [5.806, 10.126, 18.264], [4.603, 0.826, 16.396], [1.03, 6.743, 17.968], [6.819, 8.286, 16.804], [3.67, 9.123, 16.578], [9.123, 1.892, 14.439], [8.358, 0.102, 17.805]]}, "structure_after_r2SCAN": {"cell_angstrom": [10.5, 10.5, 29.0], "elements": "O Si Si O O Si Si O O Si O O O O O O Si Si O O O O O Si O O O O O Si O O Si Si Si O O O O O Si O Si O O Si O Si O O O O O O Si Si Si O Si O Si O O O O O Si Si Si O O O O O Hf O O O O O Hf O Hf O Hf O O O O Hf O O O O O Hf O Hf Hf O Hf O O Hf Hf O O O O Hf O O Hf O O Hf Hf O Hf Hf O Hf Hf O O O Hf O O O O Hf O Hf O O Hf Hf O O O O O O B B O B O Lu O Lu O B Lu O O O O O O O Lu O", "tags": "10001001011011011111001100001111101001110010110010011001110010110010011122221221212122121122222112222121121211221221121211111121211221122211111111111111111111111111", "positions_angstrom": [[0.889, 3.692, 10.812], [0.858, 0.258, 6.628], [0.683, 7.931, 6.28], [0.767, 7.976, 7.91], [7.695, 2.254, 12.82], [5.648, 7.048, 6.534], [1.409, 3.101, 6.693], [1.398, 6.236, 10.191], [6.904, 7.275, 5.482], [3.871, 1.337, 11.528], [10.039, 9.385, 9.908], [8.52, 2.298, 8.155], [5.21, 2.254, 11.665], [6.599, 10.507, 11.971], [2.857, 6.079, 7.999], [3.301, 1.44, 13.049], [8.579, 9.581, 13.976], [6.712, 1.59, 11.767], [2.413, 3.21, 14.991], [0.501, 7.928, 11.938], [10.346, 3.455, 6.434], [1.143, 9.414, 5.746], [1.422, 8.389, 15.009], [9.686, 8.701, 11.332], [4.306, 6.373, 5.878], [8.108, 4.556, 6.934], [7.948, 8.412, 7.566], [8.141, 2.042, 5.682], [7.018, 9.614, 14.284], [7.914, 2.806, 9.523], [6.922, 5.545, 11.565], [2.023, 8.789, 10.127], [2.03, 7.459, 11.12], [8.178, 8.204, 5.946], [5.671, 9.532, 11.076], [1.36, 10.481, 8.15], [1.685, 6.778, 5.752], [2.734, 1.844, 10.499], [6.302, 9.376, 9.566], [9.259, 9.717, 12.522], [8.206, 0.493, 6.236], [6.148, 6.028, 7.682], [8.118, 7.633, 15.974], [6.993, 0.261, 7.33], [10.608, 2.571, 16.043], [2.197, 1.775, 14.144], [1.627, 2.932, 8.28], [8.802, 3.104, 6.759], [8.518, 7.614, 11.263], [5.395, 8.51, 7.264], [6.852, 3.969, 9.185], [9.662, 5.264, 11.547], [3.708, 6.832, 10.425], [9.749, 0.4, 6.75], [2.838, 5.842, 6.405], [2.065, 3.133, 9.832], [8.278, 6.048, 10.925], [5.561, 8.196, 11.891], [6.639, 9.308, 7.999], [1.596, 1.596, 6.06], [1.2, 3.786, 15.898], [2.412, 4.269, 6.12], [4.247, 10.354, 11.029], [7.24, 1.594, 10.243], [9.667, 7.594, 5.756], [8.064, 9.692, 5.241], [2.831, 5.807, 9.547], [0.899, 9.18, 9.001], [7.376, 5.182, 8.251], [8.368, 5.962, 9.278], [9.148, 3.303, 10.408], [3.224, 4.275, 9.86], [4.976, 7.162, 21.652], [4.646, 8.911, 23.463], [3.497, 10.662, 23.037], [7.454, 5.412, 23.417], [8.972, 5.628, 19.483], [9.899, 8.915, 23.46], [7.497, 10.665, 21.458], [8.894, 1.889, 19.645], [0.833, 1.912, 21.931], [1.036, 2.006, 19.614], [6.09, 5.411, 21.939], [5.152, 5.878, 14.23], [3.5, 3.661, 23.035], [2.202, 5.417, 23.413], [0.525, 5.201, 15.457], [7.503, 7.156, 21.456], [6.464, 6.919, 17.98], [7.886, 7.331, 19.357], [4.973, 3.662, 21.644], [4.972, 10.665, 21.653], [10.224, 7.165, 21.648], [2.201, 1.912, 23.403], [9.898, 5.417, 23.464], [7.732, 10.671, 19.314], [7.533, 2.821, 15.595], [8.753, 7.162, 23.04], [6.088, 1.914, 21.942], [9.896, 1.908, 23.459], [8.751, 3.663, 23.046], [0.743, 1.818, 13.533], [2.248, 3.666, 21.451], [2.523, 3.721, 19.282], [2.123, 10.614, 19.399], [7.503, 3.662, 21.459], [6.083, 4.777, 16.134], [10.224, 3.666, 21.655], [1.104, 10.607, 17.631], [10.166, 1.798, 17.912], [10.217, 10.662, 21.642], [7.457, 8.912, 23.409], [10.407, 5.613, 17.931], [2.248, 10.659, 21.45], [2.252, 7.162, 21.451], [7.965, 3.714, 19.424], [5.118, 5.407, 18.223], [4.642, 1.916, 23.463], [5.376, 8.667, 17.845], [3.5, 7.161, 23.038], [4.077, 3.68, 17.926], [5.112, 1.944, 18.199], [2.499, 7.239, 19.309], [9.154, 8.205, 14.794], [1.112, 5.462, 19.661], [1.224, 8.855, 19.914], [0.838, 5.416, 21.936], [9.058, 10.887, 14.847], [2.204, 8.914, 23.408], [6.704, 3.361, 17.765], [3.618, 5.447, 19.641], [8.751, 10.661, 23.039], [7.454, 1.916, 23.418], [2.008, 9.009, 16.63], [6.248, 8.822, 19.75], [4.644, 5.408, 23.458], [0.837, 8.916, 21.932], [6.086, 8.913, 21.939], [9.451, 3.771, 17.98], [6.32, 1.982, 19.832], [6.361, 5.171, 19.808], [8.831, 9.024, 19.426], [2.63, 0.608, 15.317], [4.0, 7.063, 17.749], [6.855, 3.647, 16.372], [6.143, 5.764, 15.059], [3.505, 1.673, 19.292], [3.884, 10.883, 15.846], [2.574, 6.946, 12.618], [7.075, 10.958, 15.873], [1.527, 4.109, 17.504], [0.847, 6.86, 13.822], [7.284, 6.524, 15.158], [10.096, 4.116, 10.897], [5.03, 6.308, 12.131], [9.012, 6.956, 17.197], [3.447, 9.207, 18.783], [6.089, 10.658, 17.987], [4.824, 1.329, 16.127], [1.316, 7.311, 17.681], [7.196, 8.81, 16.679], [4.043, 9.561, 16.29], [9.292, 2.299, 14.12], [8.626, 0.669, 17.507]]}, "run_times": ["melt and quench of 2 cells with the learned potential PET-MAD, 64 runs (164 atoms): 3,859 to 5,714 s each on 4 vCPUs (AMD EPYC, Intel Xeon).", "r²SCAN relaxation, 127 runs (164 atoms): 118 to 786 s each on 16 vCPUs (AMD EPYC, Intel Xeon).", "HSE06 single point, 4 runs (164 atoms): 453 to 815 s each on 16 vCPUs (AMD EPYC, Intel Xeon)."]}